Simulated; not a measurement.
{"formula": "Sr3In2Sn4", "space_group": "C2/m", "property": "relaxed structure and formation energy", "method": {"name": "r²SCAN", "program": "dft", "known_error": "On alloys and other crystals with few anions or none in our tests, it missed measured formation enthalpies by 0.05 eV per atom and volumes by 1.5% on average. Its competing phases and elements may have used any of our builds. Put on one zero, their energies agreed within 0.13 meV per atom in nine of ten, but about one magnetic run in fifty ended in another state."}, "notes": ["A learned potential took the relaxation's first steps, and DFT finished it. No distortion of lower symmetry was looked for, except any that an order of spins or orbitals brings, so the crystal may be unstable against one.", "The values with spin–orbit coupling rest on a further run, with no atom moved. All the others leave it out.", "The hull is built from a list of measured and predicted phases of these elements, in the same method. Most of those were relaxed by a learned potential and then loosely by DFT, which in a few left the potential's cell as it was.", "The states at the Fermi level are averaged over about 0.1 eV.", "A label such as Sr1 counts that element's sites, in the structure's order.", "The formation energy is relative to fcc Sr (ferromagnetic in r²SCAN, unlike the real metal; the moments lower that metal by about 8 meV per Sr atom), tetragonal In and grey Sn.", "r²SCAN puts grey tin, the reference for Sn, about 0.1 eV per atom too far below white tin, the metal (against the real difference in Mehl et al., arXiv:2010.07168). So a metal's formation energy can be about 0.1 eV too high for each Sn atom, as our fit to measured intermetallics also finds, with a wide scatter. That changes its energy above the hull only where elemental Sn is a competing phase."], "values": {"formation_energy_eV_per_atom": -0.561, "energy_above_hull_meV_per_atom": 62, "cohesive_energy_eV_per_atom": 3.14, "band_gap_eV": 0.0, "states_at_fermi_level_per_eV_per_atom": 0.38, "unenhanced_sommerfeld_coefficient_mJ_per_K2_per_mol_of_atoms": 0.9, "density_g_per_cm3": 5.43, "volume_Å3_per_atom": 32.86, "magnetic_order": "none", "formation_energy_with_spin_orbit_eV_per_atom": -0.566, "band_gap_with_spin_orbit_eV": 0.0, "states_at_fermi_level_with_spin_orbit_per_eV_per_atom": 0.39, "dimensions_of_bonding": 3, "is_polar": false, "nearest_neighbours_Å": {"Sn–Sn": 2.79, "In–Sn": 2.93, "Sr–Sn": 3.38}, "neighbours": {"Sr1": "6 Sn (4 at 3.38 and 2 at 3.39 Å) and 4 In at 3.85 Å", "Sr2": "7 Sn (4 at 3.49, 1 at 3.50 and 2 at 3.67 Å) and 2 In at 3.58 Å", "In": "4 Sn (2 at 2.93, 1 at 2.97 and 1 at 3.03 Å), 5 Sr (2 at 3.58, 2 at 3.85 and 1 at 3.89 Å) and 2 In at 3.64 Å", "Sn1": "3 In (2 at 2.93 and 1 at 3.03 Å) and 4 Sr (1 at 3.39, 2 at 3.49 and 1 at 3.50 Å)", "Sn2": "1 Sn at 2.79 Å, 1 In at 2.97 Å (Sn–Sn–In 111°) and 6 Sr (2 at 3.38, 2 at 3.49 and 2 at 3.67 Å)"}, "lowest_mixture_of_other_formulas": [{"formula": "SrInSn", "space_group": "P6_3/mmc", "share_of_atoms": 0.667, "formation_energy_eV_per_atom": -0.633, "structure_is_by_analogy": true}, {"formula": "SrSn2", "space_group": "P6_3mc", "share_of_atoms": 0.333, "formation_energy_eV_per_atom": -0.604, "structure_is_by_analogy": true}], "energy_above_that_mixture_meV_per_atom": 62}, "structure": {"cell": {"a": 17.736, "b": 4.63, "c": 7.726, "beta": 111.22}, "sites": [["Sr", "2a", 0, 0, 0], ["Sr", "4i", 0.1415, 0, 0.5895], ["In", "4i", 0.3338, 0, 0.0399], ["Sn", "4i", 0.2044, 0, 0.2096], ["Sn", "4i", 0.4993, 0, 0.6803]], "relaxed_in": "r²SCAN", "before_relaxation": {"source": "a calculated one from the Alexandria database", "space_group": "C2/m", "cell": {"a": 17.702, "b": 4.636, "c": 7.756, "beta": 110.85}, "sites": [["Sr", "2a", 0, 0, 0], ["Sr", "4i", 0.1399, 0, 0.5936], ["In", "4i", 0.333, 0, 0.0371], ["Sn", "4i", 0.2045, 0, 0.218], ["Sn", "4i", 0.4976, 0, 0.6808]]}}, "notes_on_the_results": {"notes": ["Another structure of this formula, one from Alexandria in space group C2/m too but with its atoms arranged differently, lies 26 meV per atom below the crystal. That structure has a formation energy of −0.586 eV per atom and 31.7 Å³ per atom, and is listed with 9 atoms in its primitive cell. On its own mesh of k-points, that structure's gap is zero in r²SCAN.", "No moments survive from a start with parallel spins."]}, "run_times": {"relaxation_and_ground_state": ["The learned potential PET-MAD, first guess at the structure, which DFT may not use (9 atoms): 11 s on 4 vCPUs (AMD EPYC).", "r²SCAN single point, 2 runs (9 atoms): 7 s (135 k-points, light settings) and 9 s (36 k-points, spin-polarised) on 4 vCPUs (AMD EPYC).", "r²SCAN single point, 2 runs (9 atoms): 18 s (405 k-points) and 19 s (135 k-points, spin-polarised, light settings) on 16 vCPUs (Intel Xeon).", "r²SCAN relaxation (9 atoms, 135 k-points, 6 steps): 28 s on 16 vCPUs (Intel Xeon).", "r²SCAN single point with band energies (9 atoms, 160 k-points, bands at 214 k-points): 22 s on 16 vCPUs (Intel Xeon).", "r²SCAN single point with density of states (9 atoms, 80 k-points, 640-point k-mesh for the density of states): 25 s on 16 vCPUs (Intel Xeon).", "r²SCAN+SOC single point with density of states (9 atoms, 80 k-points, 640-point k-mesh for the density of states): 50 s on 16 vCPUs (Intel Xeon).", "Together these used 45 vCPU-minutes."]}}